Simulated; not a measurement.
{"formula": "Sr3GaAlSn2", "space_group": "Imm2", "property": "plasma frequency and Fermi velocity", "method": {"name": "r²SCAN", "program": "The DFT code and BoltzTraP2 26.3.1", "known_error": "In our tests on 28 metals, its plasma frequencies missed the measured ones by 13% in the median and were mostly too high, most of all in the magnets Fe and FeSn, at 1.7 and 2.6 times the measured."}, "notes": ["BoltzTraP2 interpolated the bands from 192 irreducible k-points. The sums over the Fermi surface are at 300 K, without spin–orbit coupling. The plasma frequency is Drude's, unscreened. All electrons are taken to have one mean free path λ, which isn't calculated. Correlations that make electrons heavier are left out."], "structure": {"cell": {"a": 4.475, "b": 4.963, "c": 19.788}, "sites": [["Sr", "2a", 0, 0, 0], ["Sr", "2a", 0, 0, 0.3632], ["Sr", "2b", 0, 0.5, 0.6788], ["Ga", "2b", 0, 0.5, 0.1185], ["Al", "2b", 0, 0.5, 0.2426], ["Sn", "2a", 0, 0, 0.5401], ["Sn", "2a", 0, 0, 0.8207]], "relaxed_in": "r²SCAN", "starting_structure": "a calculated one from the Open Quantum Materials Database"}, "values": {"plasma_frequency_eV": 2.35, "rms_fermi_velocity_1e5_m_per_s": 4.85, "resistivity_times_mean_free_path_1e-16_ohm_m2": 45.6, "lowest_plasma_frequency_eV": 1.04, "highest_plasma_frequency_eV": 2.88, "resistivity_times_mean_free_path_along_best_axis_1e-16_ohm_m2": 28.6, "resistivity_times_mean_free_path_along_worst_axis_1e-16_ohm_m2": 245}, "ground_state": {"method": "r²SCAN", "program": "dft", "energy_above_hull_meV_per_atom": 0, "magnetic_order": "none"}, "notes_on_the_results": {"notes": ["The plasma frequency is 2.88 eV along a, 2.69 along b and 1.04 along c, with a root mean square of 2.35.", "The resistivity times λ is 28.6 × 10⁻¹⁶ Ω m² along a, 37.3 along b and 245 along c, with a harmonic mean of 45.6."]}, "run_times": {"this_property": ["r²SCAN single point with band energies (7 atoms, 200 k-points, bands at 73 k-points): 18 s on 4 vCPUs (AMD EPYC).", "r²SCAN single point with band energies, 2 runs (7 atoms, 200 k-points): 15 s (bands at 192 k-points) and 31 s (bands at 320 k-points) on 16 vCPUs.", "BoltzTraP2, band interpolation and Boltzmann transport, 2 runs (7 atoms, 3 bands): 3 s (73 irreducible k-points) and 3 s (192 irreducible k-points) on 4 vCPUs (AMD EPYC).", "Together these used 14 vCPU-minutes."]}}